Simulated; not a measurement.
{"formula": "V4O5F7", "space_group": "P1", "property": "orbital make-up of the electronic states", "method": {"name": "r²SCAN+U (U = 1 eV on V), with Löwdin's projections of the states", "program": "our DFT code", "known_error": "In our tests on eleven compounds of Cr to Ni, VASP's U, which acts on other orbitals than our DFT code's, gave the d states 1 to 9 points more of the valence edge, in one made the lowest empty state another band's, and moved the d states' centre up by up to 0.4 eV and the anion's p down by up to 0.6 in the five where those were compared, while another choice of orbitals often changes a share by 10 to 60% of itself."}, "notes": ["Our DFT code projects the states on free atoms' orbitals, made orthogonal by Löwdin's method, and our own script averages over energy, so counts and shares are approximate.", "A shell's centre is the mean energy of the middle 80% of its filled states, over all its element's atoms, and its marks are the means around their 10% and 90% points. Its count includes its share of the bonds, so a formally empty shell has one too.", "What a shell has below the lowest energy that is counted, as in the 2s bands of N, O and F, is left out, so its count can be short.", "Energies are from the valence-band top, and states are counted down to −12 eV. A shell may have gaps between its marks, so its centre is a mean and needn't be a level. Weight in a distant band can pull a mark far out, and the centre too.", "The U lowers the filled states of the shell that it acts on and raises the empty ones, so these figures depend on its size.", "The shares of the highest filled and the lowest empty state are means over any states that are degenerate with them. Those within 0.3 eV can differ, since a flatter band nearby can outweigh that state.", "The rest of the states lies in shells that aren't named, such as most elements' outer s, or in no orbital, as between the atoms. Most metals' empty p shells aren't projected on, so their neighbours' counts and shares take in part of that weight.", "The remaining notes are on the crystal's structure and ground state.", "In our tests on five chlorides and bromides, the gap in r²SCAN with a U was up to 1.5 eV too narrow. We have tested no fluoride, whose gap may be several eV too narrow.", "r²SCAN+U can choose the wrong magnetic order, or give one to a crystal that really has none.", "A U can give moments to a compound with one d electron that really has none, as it does the metal SrVO₃, and VO₂, whose ions really pair."], "caution": "The crystal's structure or ground state is in some doubt; see the notes after the results.", "structure": {"cell": {"a": 5.102, "b": 5.274, "c": 8.933, "alpha": 73.21, "beta": 89.77, "gamma": 61.08}, "sites": [["V", "1a", 0, 0, 0], ["V", "1a", 0.204, 0.5709, 0.7536], ["V", "1a", 0.5057, 0.0669, 0.4999], ["V", "1a", 0.7806, 0.517, 0.2591], ["O", "1a", 0.132, 0.2862, 0.3465], ["O", "1a", 0.1993, 0.8127, 0.8826], ["O", "1a", 0.621, 0.3055, 0.4121], ["O", "1a", 0.8428, 0.7996, 0.0864], ["O", "1a", 0.8479, 0.7929, 0.6689], ["F", "1a", 0.1609, 0.3019, 0.9322], ["F", "1a", 0.2918, 0.2708, 0.6457], ["F", "1a", 0.3179, 0.8217, 0.168], ["F", "1a", 0.3551, 0.7748, 0.5921], ["F", "1a", 0.6671, 0.3003, 0.8419], ["F", "1a", 0.6976, 0.7981, 0.3767], ["F", "1a", 0.7659, 0.3118, 0.1206]], "relaxed_in": "r²SCAN+U (U = 1 eV on V)", "starting_structure": "a calculated one from the Materials Project"}, "values": {"filled_shells": {"V 3d": {"electrons_per_atom": 2.8, "centre_eV": -3.9, "lower_mark_eV": -6.3, "upper_mark_eV": -0.1}, "O 2p": {"electrons_per_atom": 4.6, "centre_eV": -3.7, "lower_mark_eV": -5.7, "upper_mark_eV": -2.1}, "F 2p": {"electrons_per_atom": 5.6, "centre_eV": -4.49, "lower_mark_eV": -6.4, "upper_mark_eV": -2.8}}, "shares_within_0.3_eV_of_the_valence_band_top_percent": {"V 3d": 79, "F 2p": 12, "O 2p": 7, "the rest": 1}, "shares_within_0.3_eV_of_the_conduction_band_bottom_percent": {"V 3d": 78, "O 2p": 19, "F 2p": 2, "the rest": 1}, "shares_of_the_highest_filled_state_percent": {"V 3d": 75, "F 2p": 14, "O 2p": 9, "the rest": 1}, "shares_of_the_lowest_empty_state_percent": {"V 3d": 79, "O 2p": 19, "F 2p": 1, "the rest": 1}}, "ground_state": {"method": "r²SCAN+U", "program": "our DFT code", "energy_above_hull_meV_per_atom": 5, "magnetic_order": "antiferromagnetic"}, "notes_on_the_results": {"notes": ["The remaining notes are on the crystal's structure and ground state.", "The electrons with a U may settle in several states, and this is the lowest that a search found in this cell."]}, "run_times": {"this_property": ["Our DFT code, r²SCAN+U single point with density of states (32 atoms, 45 k-points, 539-point k-mesh for the density of states, spin-polarised): 4.2 min on 16 vCPUs (AMD EPYC)."]}}